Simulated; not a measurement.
{"material": "amorphous Dy₀.₉Zr₀.₁O₁.₅₅ on InSb", "family": "amorphous insulators on silicon, germanium and other cubic channels", "design": {"channel": "InSb", "host": "Dy", "guest": "Zr", "share": 0.1, "nitrogen": 0}, "what": "one periodic stack of amorphous Dy₀.₉Zr₀.₁O₁.₅₅ and InSb(001), with two interfaces", "formula": "Dy60In48Zr7O116Sb40", "method": "A stack is periodic, with two abrupt interfaces on InSb(001), and has no native oxide, interlayer, hydrogen or fixed charge. Both of the channel's faces end in In. The insulator has just enough extra anions to take the electrons of the faces' cut bonds. The insulator was melted and quenched between the faces by the learned potential PET-MAD, with every mass set to 25 u, under restraints that keep the channel whole, its back bonds free of anions, the anions apart and the film unpolarised. Then r²SCAN relaxed it for up to about eight steps at one k-point, with the channel's inner planes held, and lined up the two sides by the potentials at their atoms. The insulator's edges are medians over 6 cells of the glass alone, which PET-MAD quenched and r²SCAN relaxed. They are from PBE0 with 1/ε∞ of exact exchange, in one snapshot of PET-MAD's zero-point and 300 K vibrations. The channel's edges are HSE06's at r²SCAN's lattice, with the valence edge raised as spin–orbit coupling raises r²SCAN's. The code is our DFT code, but for the channel's lattice and spin–orbit shift and the glass's ε∞, which are VASP's.", "check_against_measurements": {"summary": "This method failed its check, against internal photoemission from one group on 12 channels and photoemission from seven groups on silicon. Between channels, a change in the insulator's conduction edge over the channel's valence edge was 0.68 eV off (root mean square), where 0.5 was allowed and predicting no change gives 0.70. A change of insulator was 0.69 eV off for electrons, against 0.64, and 0.87 for holes, against 0.92. Without silica, both were about twice as far off as predicting no change. Against internal photoemission, the conduction edges of insulators other than silica lay 0.5 eV too low on silicon, on average, and 0.5 eV too high on germanium. Barriers for holes were 0.7 eV too high on average, and Al₂O₃'s and HfO₂'s on silicon 0.9 to 2.3 eV too high. Nine of the alloy channels weren't compared, SiGe among them. The channel's gap, which the barrier for electrons subtracts, is unchecked, as are the density, the permittivity and the bonds.", "properties": {}}, "known_limit": "Where our DFT code holds a lanthanide's 4f shell in the core, it uses pslibrary's PAW files with an added f projector. That projector was set by agreement with VASP, so a repeat in VASP isn't wholly independent.", "caveats": ["The potential feels no long-range field, and it sets where the ions near the interface end up, and so the interface's dipole. Melting eight pairs again in r²SCAN moved their mean barriers by up to 0.7 eV, and the standard errors leave that out.", "A stack has a gap if r²SCAN gives it over 0.3 eV at its one k-point. The others are averaged in, and the mean is unsound if they are the majority.", "The learned potential treated Dy as Y. DFT has Dy with its 4f shell in the core, so the edges leave out any 4f levels.", "By our own rule, a cell is partly crystallised if its cations' strongest Bragg peak is over half a perfect crystal's. Glassy ones have 0.15 to 0.4 of it, and some lie between.", "The hybrid's gaps of these glasses can miss those of real films by about 2 eV either way. Silica's is 9.9 eV against a measured 8.9 (Afanas'ev and Stesmans, 2000)."], "caution": "Some of these results are doubtful; see the notes after them.", "this_stack": {"electron_barrier_ev": 3.156, "hole_barrier_ev": 2.167, "r2scan_gap_at_one_k_point_ev": 1.054}, "mean_of_all_stacks": {"electron_barrier_ev": 2.886, "hole_barrier_ev": 2.437, "percent_with_a_gap": 100.0}, "partly_crystallised": false, "strongest_bragg_peak_of_the_cations": 0.22, "mean_atom_of_the_channel_faces": {"bonds_to_insulator_anions": 2.25, "bonds_to_insulator_cations": 0.062, "bonds_along_the_face": 0.0, "share_with_under_four_bonds": 0.062}, "largest_force_left_ev_angstrom": 0.031, "quench_ps": 13.8, "structure_from_learned_potential": {"lattice_angstrom": [[13.113, 0.0, 0.0], [0.0, 13.113, 0.0], [0.0, 0.0, 34.643]], "sites_fractional": [["In", 0.0205, 0.0301, 0.4971], ["In", 0.3129, 0.1709, 0.4892], ["In", 0.9742, 0.4727, 0.4697], ["In", 0.2815, 0.7735, 0.4517], ["In", 0.4879, 0.9575, 0.4729], ["In", 0.7732, 0.2525, 0.4627], ["In", 0.5199, 0.5122, 0.4698], ["In", 0.7167, 0.7191, 0.4694], ["Sb", 0.139, 0.3588, 0.437], ["Sb", 0.3906, 0.1059, 0.4206], ["Sb", 0.111, 0.887, 0.4325], ["Sb", 0.3753, 0.6052, 0.4204], ["Sb", 0.6333, 0.378, 0.4226], ["Sb", 0.8969, 0.1055, 0.4292], ["Sb", 0.6304, 0.8693, 0.4223], ["Sb", 0.8726, 0.6228, 0.4266], ["In", 0.0089, 0.2551, 0.3826], ["In", 0.2412, 0.9954, 0.3785], ["In", 0.003, 0.7533, 0.38], ["In", 0.2308, 0.4825, 0.3793], ["In", 0.5022, 0.2533, 0.3776], ["In", 0.7568, 0.0033, 0.3787], ["In", 0.4993, 0.7468, 0.3772], ["In", 0.754, 0.504, 0.3759], ["Sb", 0.125, 0.125, 0.3312], ["Sb", 0.375, 0.375, 0.3312], ["Sb", 0.125, 0.625, 0.3312], ["Sb", 0.375, 0.875, 0.3312], ["Sb", 0.625, 0.125, 0.3312], ["Sb", 0.875, 0.375, 0.3312], ["Sb", 0.625, 0.625, 0.3312], ["Sb", 0.875, 0.875, 0.3312], ["In", 0.0, 0.0, 0.2839], ["In", 0.25, 0.25, 0.2839], ["In", 0.0, 0.5, 0.2839], ["In", 0.25, 0.75, 0.2839], ["In", 0.5, 0.0, 0.2839], ["In", 0.75, 0.25, 0.2839], ["In", 0.5, 0.5, 0.2839], ["In", 0.75, 0.75, 0.2839], ["Sb", 0.125, 0.375, 0.2366], ["Sb", 0.375, 0.125, 0.2366], ["Sb", 0.125, 0.875, 0.2366], ["Sb", 0.375, 0.625, 0.2366], ["Sb", 0.625, 0.375, 0.2366], ["Sb", 0.875, 0.125, 0.2366], ["Sb", 0.625, 0.875, 0.2366], ["Sb", 0.875, 0.625, 0.2366], ["In", 0.0, 0.25, 0.1893], ["In", 0.25, 0.0, 0.1893], ["In", 0.0, 0.75, 0.1893], ["In", 0.25, 0.5, 0.1893], ["In", 0.5, 0.25, 0.1893], ["In", 0.75, 0.0, 0.1893], ["In", 0.5, 0.75, 0.1893], ["In", 0.75, 0.5, 0.1893], ["Sb", 0.125, 0.125, 0.1419], ["Sb", 0.375, 0.375, 0.1419], ["Sb", 0.125, 0.625, 0.1419], ["Sb", 0.375, 0.875, 0.1419], ["Sb", 0.625, 0.125, 0.1419], ["Sb", 0.875, 0.375, 0.1419], ["Sb", 0.625, 0.625, 0.1419], ["Sb", 0.875, 0.875, 0.1419], ["In", 0.997, 0.0006, 0.0925], ["In", 0.2427, 0.2573, 0.0954], ["In", 0.0144, 0.4816, 0.0927], ["In", 0.2479, 0.7567, 0.0929], ["In", 0.5042, 0.9953, 0.094], ["In", 0.7494, 0.2539, 0.095], ["In", 0.4942, 0.5067, 0.0957], ["In", 0.7473, 0.7515, 0.0932], ["Sb", 0.1446, 0.3741, 0.039], ["Sb", 0.3751, 0.1337, 0.0511], ["Sb", 0.1427, 0.8989, 0.0431], ["Sb", 0.3734, 0.6296, 0.0436], ["Sb", 0.6408, 0.4039, 0.0515], ["Sb", 0.8624, 0.1248, 0.0455], ["Sb", 0.6382, 0.8872, 0.0434], ["Sb", 0.8852, 0.6176, 0.0488], ["In", 0.0319, 0.2051, 0.0048], ["In", 0.2968, 0.0067, 0.9932], ["In", 0.0261, 0.7434, 0.0101], ["In", 0.2436, 0.5516, 0.9842], ["In", 0.5021, 0.2759, 0.0158], ["In", 0.708, 0.0741, 0.9889], ["In", 0.4919, 0.7766, 0.9991], ["In", 0.7658, 0.513, 0.9932], ["O", 0.0631, 0.1209, 0.6083], ["O", 0.5282, 0.2675, 0.7152], ["Dy", 0.3399, 0.8568, 0.6976], ["O", 0.7397, 0.4103, 0.9492], ["Dy", 0.0047, 0.0438, 0.8426], ["O", 0.5561, 0.5207, 0.9023], ["Dy", 0.517, 0.3832, 0.7612], ["O", 0.1364, 0.5873, 0.7908], ["Dy", 0.5225, 0.3345, 0.6502], ["Dy", 0.6515, 0.881, 0.6905], ["Zr", 0.9288, 0.3259, 0.5445], ["O", 0.6809, 0.8781, 0.7516], ["Dy", 0.6534, 0.564, 0.7149], ["O", 0.3845, 0.3453, 0.6045], ["Dy", 0.0803, 0.6207, 0.9162], ["O", 0.369, 0.5572, 0.9428], ["O", 0.6762, 0.9159, 0.6283], ["O", 0.4567, 0.6189, 0.5682], ["Dy", 0.9924, 0.5994, 0.7607], ["O", 0.4476, 0.185, 0.6474], ["Dy", 0.974, 0.2214, 0.6575], ["Dy", 0.905, 0.1716, 0.9263], ["O", 0.7258, 0.1537, 0.7702], ["Dy", 0.4592, 0.092, 0.6971], ["O", 0.4396, 0.7142, 0.6464], ["Dy", 0.3888, 0.5764, 0.6865], ["O", 0.3772, 0.8471, 0.4908], ["Dy", 0.7176, 0.9891, 0.8923], ["O", 0.3053, 0.4292, 0.6954], ["Dy", 0.1778, 0.9867, 0.6274], ["Dy", 0.8782, 0.7871, 0.8533], ["O", 0.5047, 0.427, 0.5215], ["O", 0.5082, 0.7396, 0.9379], ["O", 0.544, 0.5043, 0.6675], ["Zr", 0.9835, 0.3124, 0.8278], ["O", 0.273, 0.0742, 0.5847], ["O", 0.1256, 0.658, 0.9755], ["O", 0.2735, 0.4978, 0.5423], ["O", 0.6837, 0.6333, 0.9646], ["Dy", 0.009, 0.9329, 0.9339], ["Dy", 0.1467, 0.1863, 0.5577], ["O", 0.9707, 0.5014, 0.9124], ["O", 0.5448, 0.2876, 0.8157], ["Dy", 0.7676, 0.7938, 0.9651], ["Dy", 0.4092, 0.1716, 0.587], ["O", 0.5754, 0.4977, 0.8142], ["Dy", 0.8237, 0.4423, 0.8933], ["O", 0.8236, 0.8328, 0.6902], ["O", 0.8876, 0.3449, 0.4873], ["Dy", 0.1149, 0.7548, 0.6822], ["O", 0.8718, 0.2184, 0.708], ["O", 0.5806, 0.649, 0.4888], ["Dy", 0.1822, 0.3633, 0.734], ["O", 0.6371, 0.0712, 0.6905], ["O", 0.5922, 0.909, 0.5211], ["Dy", 0.3772, 0.6528, 0.881], ["Dy", 0.6061, 0.0801, 0.5379], ["O", 0.5161, 0.0121, 0.8075], ["Dy", 0.8015, 0.7638, 0.7519], ["Dy", 0.7457, 0.5373, 0.8049], ["Dy", 0.63, 0.2819, 0.9335], ["O", 0.3056, 0.0328, 0.9336], ["Dy", 0.927, 0.9655, 0.6808], ["O", 0.0732, 0.3451, 0.5594], ["O", 0.045, 0.094, 0.6946], ["O", 0.6769, 0.1149, 0.8495], ["O", 0.262, 0.3683, 0.7913], ["Dy", 0.8339, 0.6877, 0.6578], ["Dy", 0.7342, 0.2483, 0.8219], ["O", 0.0215, 0.7741, 0.8973], ["O", 0.2471, 0.2077, 0.7415], ["O", 0.9044, 0.3961, 0.6536], ["Dy", 0.5047, 0.7538, 0.5323], ["O", 0.0262, 0.7455, 0.7391], ["O", 0.1052, 0.0602, 0.7828], ["Dy", 0.9081, 0.0836, 0.5796], ["O", 0.7462, 0.0356, 0.5674], ["O", 0.9056, 0.0164, 0.8961], ["O", 0.3311, 0.8229, 0.879], ["O", 0.6769, 0.4095, 0.7463], ["Dy", 0.2106, 0.2076, 0.8028], ["Dy", 0.3478, 0.3774, 0.9229], ["O", 0.4887, 0.2777, 0.8953], ["O", 0.0584, 0.4832, 0.7228], ["O", 0.9277, 0.824, 0.9728], ["O", 0.3894, 0.8339, 0.5716], ["O", 0.0589, 0.2787, 0.7776], ["Dy", 0.2294, 0.4922, 0.8303], ["O", 0.3963, 0.8905, 0.981], ["O", 0.4834, 0.3755, 0.967], ["O", 0.855, 0.4009, 0.8187], ["O", 0.7603, 0.5665, 0.6162], ["O", 0.216, 0.8412, 0.8021], ["O", 0.3485, 0.6166, 0.8148], ["O", 0.1349, 0.6811, 0.5766], ["O", 0.2993, 0.2469, 0.5392], ["Dy", 0.5792, 0.6211, 0.6216], ["Dy", 0.2492, 0.3915, 0.64], ["O", 0.3569, 0.9992, 0.7427], ["Dy", 0.7386, 0.8571, 0.5696], ["Dy", 0.6807, 0.0014, 0.7936], ["Zr", 0.5333, 0.4045, 0.8586], ["O", 0.6806, 0.2712, 0.6502], ["Dy", 0.4301, 0.9018, 0.9184], ["O", 0.855, 0.0735, 0.6406], ["Dy", 0.7023, 0.2309, 0.7151], ["Dy", 0.1999, 0.0624, 0.7209], ["O", 0.8723, 0.2576, 0.5926], ["O", 0.9209, 0.2956, 0.8841], ["O", 0.9243, 0.9719, 0.7463], ["O", 0.1887, 0.467, 0.9368], ["Dy", 0.2531, 0.6973, 0.7723], ["Zr", 0.2235, 0.1144, 0.8935], ["O", 0.097, 0.3969, 0.8516], ["Dy", 0.1195, 0.52, 0.562], ["O", 0.4876, 0.9216, 0.6776], ["O", 0.0247, 0.0811, 0.963], ["Dy", 0.6396, 0.6719, 0.8932], ["O", 0.7675, 0.7252, 0.5252], ["O", 0.9979, 0.6345, 0.6617], ["O", 0.8675, 0.7471, 0.5932], ["O", 0.3759, 0.4495, 0.8678], ["O", 0.5924, 0.4271, 0.5958], ["Dy", 0.2929, 0.9526, 0.5406], ["O", 0.6038, 0.7637, 0.5835], ["O", 0.3181, 0.1184, 0.848], ["O", 0.7726, 0.9109, 0.8358], ["O", 0.7597, 0.5805, 0.8647], ["O", 0.8733, 0.6764, 0.8019], ["O", 0.1703, 0.8891, 0.7182], ["O", 0.5427, 0.0022, 0.8943], ["O", 0.2289, 0.2553, 0.9174], ["O", 0.7448, 0.1507, 0.9327], ["O", 0.9808, 0.1735, 0.5305], ["Dy", 0.9533, 0.1401, 0.7532], ["Dy", 0.6791, 0.0894, 0.6292], ["Dy", 0.1651, 0.8199, 0.862], ["O", 0.1778, 0.0722, 0.508], ["O", 0.2427, 0.8184, 0.6449], ["O", 0.7607, 0.7926, 0.9032], ["O", 0.9056, 0.1729, 0.8169], ["Dy", 0.8276, 0.6017, 0.5593], ["O", 0.0084, 0.8775, 0.8287], ["Dy", 0.5046, 0.1296, 0.8534], ["Zr", 0.6241, 0.3489, 0.5454], ["Dy", 0.0642, 0.8913, 0.7688], ["O", 0.1674, 0.8995, 0.572], ["O", 0.2031, 0.647, 0.8754], ["Dy", 0.0313, 0.8125, 0.5818], ["O", 0.5704, 0.2274, 0.5722], ["O", 0.3308, 0.5381, 0.6222], ["O", 0.1274, 0.9812, 0.8878], ["O", 0.6774, 0.2276, 0.5093], ["O", 0.263, 0.6841, 0.7082], ["O", 0.8279, 0.6146, 0.7194], ["O", 0.7159, 0.9455, 0.9553], ["Dy", 0.7672, 0.3901, 0.6194], ["O", 0.4071, 0.7844, 0.7621], ["O", 0.5297, 0.0394, 0.5933], ["Zr", 0.0226, 0.4803, 0.667], ["O", 0.1214, 0.4866, 0.6226], ["O", 0.6687, 0.6561, 0.7691], ["Zr", 0.399, 0.475, 0.5688], ["Dy", 0.0764, 0.3609, 0.915], ["O", 0.1093, 0.3282, 0.6723], ["O", 0.681, 0.3495, 0.8738], ["O", 0.6601, 0.6989, 0.6729], ["O", 0.4299, 0.0658, 0.5168], ["Dy", 0.5243, 0.542, 0.9611], ["Dy", 0.3801, 0.9225, 0.795], ["Dy", 0.5049, 0.6576, 0.7917], ["O", 0.0332, 0.8781, 0.6421], ["O", 0.7739, 0.4113, 0.5543], ["Dy", 0.5059, 0.8841, 0.6155], ["O", 0.9585, 0.9457, 0.5441], ["O", 0.5226, 0.7068, 0.8524], ["O", 0.5919, 0.1786, 0.9832], ["O", 0.9825, 0.2902, 0.959], ["O", 0.4868, 0.5494, 0.7405], ["Dy", 0.3042, 0.7086, 0.6031], ["O", 0.2937, 0.0245, 0.6707], ["O", 0.1031, 0.1771, 0.8573], ["O", 0.9618, 0.5133, 0.5326]]}, "structure_after_r2scan": {"lattice_angstrom": [[13.113, 0.0, 0.0], [0.0, 13.113, 0.0], [0.0, 0.0, 34.643]], "sites_fractional": [["In", 0.0219, 0.0283, 0.4986], ["In", 0.3133, 0.1683, 0.4913], ["In", 0.9723, 0.4735, 0.4721], ["In", 0.2808, 0.7724, 0.454], ["In", 0.4877, 0.9556, 0.4747], ["In", 0.7704, 0.2548, 0.464], ["In", 0.5169, 0.5114, 0.4713], ["In", 0.7138, 0.7181, 0.4704], ["Sb", 0.1354, 0.3596, 0.4369], ["Sb", 0.3901, 0.1063, 0.4218], ["Sb", 0.1119, 0.8859, 0.4327], ["Sb", 0.373, 0.6049, 0.4213], ["Sb", 0.6312, 0.3786, 0.4232], ["Sb", 0.8937, 0.1067, 0.4307], ["Sb", 0.6289, 0.8686, 0.4229], ["Sb", 0.8708, 0.6218, 0.4273], ["In", 0.0057, 0.2534, 0.3831], ["In", 0.2424, 0.9963, 0.3791], ["In", 0.0015, 0.7516, 0.3806], ["In", 0.2296, 0.4818, 0.3794], ["In", 0.5013, 0.2522, 0.3781], ["In", 0.7563, 0.003, 0.3794], ["In", 0.4981, 0.7458, 0.3777], ["In", 0.7532, 0.5029, 0.3763], ["Sb", 0.125, 0.125, 0.3312], ["Sb", 0.375, 0.375, 0.3312], ["Sb", 0.125, 0.625, 0.3312], ["Sb", 0.375, 0.875, 0.3312], ["Sb", 0.625, 0.125, 0.3312], ["Sb", 0.875, 0.375, 0.3312], ["Sb", 0.625, 0.625, 0.3312], ["Sb", 0.875, 0.875, 0.3312], ["In", 0.0, 0.0, 0.2839], ["In", 0.25, 0.25, 0.2839], ["In", 0.0, 0.5, 0.2839], ["In", 0.25, 0.75, 0.2839], ["In", 0.5, 0.0, 0.2839], ["In", 0.75, 0.25, 0.2839], ["In", 0.5, 0.5, 0.2839], ["In", 0.75, 0.75, 0.2839], ["Sb", 0.125, 0.375, 0.2366], ["Sb", 0.375, 0.125, 0.2366], ["Sb", 0.125, 0.875, 0.2366], ["Sb", 0.375, 0.625, 0.2366], ["Sb", 0.625, 0.375, 0.2366], ["Sb", 0.875, 0.125, 0.2366], ["Sb", 0.625, 0.875, 0.2366], ["Sb", 0.875, 0.625, 0.2366], ["In", 0.0, 0.25, 0.1893], ["In", 0.25, 0.0, 0.1893], ["In", 0.0, 0.75, 0.1893], ["In", 0.25, 0.5, 0.1893], ["In", 0.5, 0.25, 0.1893], ["In", 0.75, 0.0, 0.1893], ["In", 0.5, 0.75, 0.1893], ["In", 0.75, 0.5, 0.1893], ["Sb", 0.125, 0.125, 0.1419], ["Sb", 0.375, 0.375, 0.1419], ["Sb", 0.125, 0.625, 0.1419], ["Sb", 0.375, 0.875, 0.1419], ["Sb", 0.625, 0.125, 0.1419], ["Sb", 0.875, 0.375, 0.1419], ["Sb", 0.625, 0.625, 0.1419], ["Sb", 0.875, 0.875, 0.1419], ["In", 0.9962, 0.0009, 0.0926], ["In", 0.2421, 0.2579, 0.0952], ["In", 0.012, 0.4836, 0.0924], ["In", 0.2485, 0.756, 0.0932], ["In", 0.5016, 0.9974, 0.0938], ["In", 0.7517, 0.2519, 0.0947], ["In", 0.4936, 0.5078, 0.0954], ["In", 0.7478, 0.7511, 0.0931], ["Sb", 0.1413, 0.3739, 0.039], ["Sb", 0.372, 0.1333, 0.0502], ["Sb", 0.1412, 0.8965, 0.0438], ["Sb", 0.3714, 0.6291, 0.0436], ["Sb", 0.6413, 0.4032, 0.0521], ["Sb", 0.8594, 0.1193, 0.0449], ["Sb", 0.6361, 0.8878, 0.0444], ["Sb", 0.882, 0.6169, 0.0479], ["In", 0.0287, 0.2029, 0.0045], ["In", 0.2918, 0.0031, 0.993], ["In", 0.0225, 0.7438, 0.0096], ["In", 0.2398, 0.5512, 0.9836], ["In", 0.4999, 0.2774, 0.0161], ["In", 0.7022, 0.073, 0.9878], ["In", 0.4908, 0.7764, 1.0], ["In", 0.7607, 0.5116, 0.9925], ["O", 0.0617, 0.1184, 0.6092], ["O", 0.5403, 0.2812, 0.7151], ["Dy", 0.3383, 0.8534, 0.6979], ["O", 0.7378, 0.4092, 0.9487], ["Dy", 0.0004, 0.0422, 0.8425], ["O", 0.5529, 0.5188, 0.9034], ["Dy", 0.5246, 0.3906, 0.7625], ["O", 0.1348, 0.5837, 0.7904], ["Dy", 0.5245, 0.3354, 0.6523], ["Dy", 0.6529, 0.8806, 0.6904], ["Zr", 0.9284, 0.3228, 0.5457], ["O", 0.6798, 0.8822, 0.7516], ["Dy", 0.6525, 0.5714, 0.716], ["O", 0.3852, 0.3444, 0.6064], ["Dy", 0.0756, 0.6194, 0.9163], ["O", 0.3643, 0.5578, 0.9428], ["O", 0.6749, 0.9168, 0.6279], ["O", 0.4574, 0.6192, 0.5699], ["Dy", 0.9896, 0.5993, 0.7614], ["O", 0.4478, 0.1861, 0.6494], ["Dy", 0.9741, 0.222, 0.6574], ["Dy", 0.9009, 0.1708, 0.9257], ["O", 0.7186, 0.1529, 0.7709], ["Dy", 0.4547, 0.0827, 0.6962], ["O", 0.4383, 0.7157, 0.6478], ["Dy", 0.3892, 0.5772, 0.6881], ["O", 0.3769, 0.8458, 0.4925], ["Dy", 0.7131, 0.9879, 0.892], ["O", 0.3015, 0.4333, 0.6975], ["Dy", 0.1761, 0.9855, 0.6285], ["Dy", 0.8755, 0.7858, 0.8534], ["O", 0.5039, 0.4268, 0.5227], ["O", 0.5055, 0.7374, 0.9396], ["O", 0.5464, 0.5062, 0.6692], ["Zr", 0.979, 0.3111, 0.8284], ["O", 0.273, 0.0735, 0.5865], ["O", 0.1229, 0.6599, 0.9751], ["O", 0.2746, 0.4975, 0.5455], ["O", 0.6806, 0.6331, 0.9649], ["Dy", 0.0056, 0.9326, 0.9329], ["Dy", 0.1463, 0.1851, 0.5593], ["O", 0.9667, 0.4992, 0.9138], ["O", 0.5468, 0.2904, 0.816], ["Dy", 0.765, 0.7922, 0.9641], ["Dy", 0.409, 0.173, 0.5891], ["O", 0.5701, 0.5032, 0.8163], ["Dy", 0.8204, 0.4421, 0.8923], ["O", 0.8237, 0.8347, 0.6911], ["O", 0.887, 0.3443, 0.4885], ["Dy", 0.1143, 0.754, 0.6825], ["O", 0.871, 0.2145, 0.7077], ["O", 0.5771, 0.6489, 0.489], ["Dy", 0.1787, 0.3647, 0.7355], ["O", 0.6357, 0.0698, 0.6901], ["O", 0.5914, 0.9086, 0.5227], ["Dy", 0.3714, 0.6501, 0.8811], ["Dy", 0.6045, 0.0811, 0.5386], ["O", 0.5114, 0.0125, 0.8082], ["Dy", 0.7987, 0.7667, 0.7533], ["Dy", 0.7416, 0.5375, 0.8041], ["Dy", 0.6268, 0.2838, 0.9334], ["O", 0.3004, 0.0284, 0.9338], ["Dy", 0.9276, 0.9667, 0.6813], ["O", 0.0718, 0.3438, 0.5611], ["O", 0.0457, 0.095, 0.6944], ["O", 0.6727, 0.1145, 0.8503], ["O", 0.2557, 0.3667, 0.7929], ["Dy", 0.8333, 0.6899, 0.6587], ["Dy", 0.7295, 0.2487, 0.8222], ["O", 0.0171, 0.7727, 0.8973], ["O", 0.2428, 0.2087, 0.7421], ["O", 0.9064, 0.3959, 0.6523], ["Dy", 0.505, 0.7526, 0.5339], ["O", 0.0332, 0.7428, 0.7402], ["O", 0.1051, 0.0597, 0.7829], ["Dy", 0.907, 0.0821, 0.5806], ["O", 0.7446, 0.0362, 0.5677], ["O", 0.9014, 0.0152, 0.8961], ["O", 0.3245, 0.8186, 0.8815], ["O", 0.6818, 0.4308, 0.753], ["Dy", 0.2064, 0.2068, 0.8035], ["Dy", 0.3453, 0.3766, 0.923], ["O", 0.4843, 0.2793, 0.8957], ["O", 0.0515, 0.4809, 0.7237], ["O", 0.9246, 0.8237, 0.9725], ["O", 0.3885, 0.8322, 0.5727], ["O", 0.0558, 0.2774, 0.7783], ["Dy", 0.2245, 0.4915, 0.8312], ["O", 0.3968, 0.8915, 0.982], ["O", 0.4797, 0.3767, 0.9677], ["O", 0.8513, 0.4002, 0.8208], ["O", 0.7578, 0.5676, 0.6174], ["O", 0.2137, 0.8406, 0.8025], ["O", 0.3445, 0.6175, 0.8154], ["O", 0.136, 0.6813, 0.5779], ["O", 0.2991, 0.2458, 0.541], ["Dy", 0.579, 0.6212, 0.6227], ["Dy", 0.2506, 0.3926, 0.6419], ["O", 0.3545, 0.9976, 0.7427], ["Dy", 0.7372, 0.8579, 0.5701], ["Dy", 0.6757, 0.0017, 0.7946], ["Zr", 0.5296, 0.405, 0.8591], ["O", 0.6809, 0.269, 0.6497], ["Dy", 0.4268, 0.8986, 0.919], ["O", 0.8523, 0.0713, 0.6411], ["Dy", 0.701, 0.2164, 0.7136], ["Dy", 0.1992, 0.0629, 0.7211], ["O", 0.872, 0.2543, 0.5935], ["O", 0.9177, 0.2944, 0.8846], ["O", 0.9264, 0.9727, 0.7465], ["O", 0.1845, 0.4669, 0.9366], ["Dy", 0.2494, 0.6966, 0.7726], ["Zr", 0.2187, 0.1135, 0.8938], ["O", 0.092, 0.3959, 0.8522], ["Dy", 0.1197, 0.52, 0.5634], ["O", 0.4869, 0.9206, 0.6779], ["O", 0.0241, 0.0805, 0.962], ["Dy", 0.6362, 0.6696, 0.8935], ["O", 0.7622, 0.7237, 0.5263], ["O", 0.9958, 0.6338, 0.6626], ["O", 0.8658, 0.7475, 0.5936], ["O", 0.3723, 0.4507, 0.8682], ["O", 0.59, 0.4282, 0.5966], ["Dy", 0.2937, 0.9524, 0.5427], ["O", 0.6034, 0.7639, 0.5845], ["O", 0.3143, 0.1173, 0.8488], ["O", 0.7698, 0.9108, 0.8359], ["O", 0.7556, 0.5806, 0.8652], ["O", 0.8714, 0.6768, 0.8022], ["O", 0.1689, 0.8902, 0.7176], ["O", 0.5379, 0.0017, 0.8945], ["O", 0.2255, 0.2542, 0.9179], ["O", 0.7403, 0.1501, 0.933], ["O", 0.9819, 0.1719, 0.5315], ["Dy", 0.9555, 0.1409, 0.7534], ["Dy", 0.6777, 0.0906, 0.6283], ["Dy", 0.1612, 0.818, 0.8624], ["O", 0.1785, 0.0713, 0.5096], ["O", 0.2416, 0.8184, 0.6451], ["O", 0.7578, 0.7914, 0.9031], ["O", 0.9022, 0.1713, 0.8166], ["Dy", 0.8268, 0.604, 0.5609], ["O", 0.0054, 0.8763, 0.8285], ["Dy", 0.5006, 0.1285, 0.8541], ["Zr", 0.6233, 0.3487, 0.5468], ["Dy", 0.0641, 0.8913, 0.7691], ["O", 0.1648, 0.9018, 0.5728], ["O", 0.1971, 0.645, 0.8751], ["Dy", 0.031, 0.8115, 0.5829], ["O", 0.5706, 0.2264, 0.5735], ["O", 0.3361, 0.5367, 0.6246], ["O", 0.1228, 0.979, 0.8875], ["O", 0.6748, 0.2276, 0.5102], ["O", 0.2628, 0.6853, 0.7084], ["O", 0.8248, 0.6209, 0.7199], ["O", 0.7107, 0.9434, 0.9551], ["Dy", 0.7665, 0.3902, 0.6201], ["O", 0.4033, 0.785, 0.7629], ["O", 0.5281, 0.0398, 0.594], ["Zr", 0.0231, 0.4795, 0.6675], ["O", 0.1249, 0.4892, 0.6238], ["O", 0.6659, 0.6626, 0.7704], ["Zr", 0.4012, 0.4741, 0.5713], ["Dy", 0.0726, 0.3597, 0.9153], ["O", 0.1084, 0.3296, 0.6728], ["O", 0.6773, 0.3486, 0.8744], ["O", 0.6584, 0.7047, 0.6732], ["O", 0.429, 0.0647, 0.5177], ["Dy", 0.5194, 0.544, 0.9614], ["Dy", 0.3752, 0.9229, 0.7952], ["Dy", 0.5018, 0.6604, 0.7929], ["O", 0.0316, 0.8769, 0.6427], ["O", 0.7733, 0.4084, 0.5556], ["Dy", 0.5064, 0.8831, 0.6161], ["O", 0.9577, 0.9443, 0.545], ["O", 0.5172, 0.7086, 0.8541], ["O", 0.5891, 0.1805, 0.9837], ["O", 0.9781, 0.2885, 0.9595], ["O", 0.4865, 0.5536, 0.7416], ["Dy", 0.3059, 0.7065, 0.6044], ["O", 0.2958, 0.0243, 0.6711], ["O", 0.099, 0.175, 0.8578], ["O", 0.961, 0.5153, 0.5337]]}, "definitions": "The barrier for holes is the channel's valence edge less the insulator's, and that for electrons is the insulator's conduction edge less the channel's. By our own rule, the glass's valence edge passes over one filled level for every 20 anions, which in oxides usually puts it 0.2 to 0.7 eV under the highest, and with nitrogen can put it further. Its conduction edge passes over up to as many empty levels that are spread over fewer than ten atoms.", "notes_on_the_results": {"caveats": ["The channel has next to no gap in this calculation, and any that the real one has would lower the barrier for electrons."]}, "run_times": ["r²SCAN and HSE06 on the channel's crystal in our DFT code (8 atoms): 59 s on 16 vCPUs (AMD EPYC).", "melt, quench and vibrations of the glass with PET-MAD, 6 runs (97 atoms): 783 to 2,592 s each on 4 vCPUs (AMD EPYC, Intel Xeon).", "r²SCAN relaxation of the glass in our DFT code, 6 runs (97 atoms): 137 to 662 s each on 16 vCPUs (AMD EPYC, Intel Xeon).", "levels of the glass in our DFT code, once with HSE06 and twice with dielectric-dependent PBE0, 6 runs (97 atoms): 318 to 1,573 s each on 16 vCPUs (Intel Xeon).", "melt and quench of the insulator on the channel with PET-MAD, 10 runs (271 atoms): 553 to 1,499 s each on 16 vCPUs (AMD EPYC, Intel Xeon).", "r²SCAN relaxation of the stack in our DFT code, 10 runs (271 atoms): 380 to 994 s each on 16 vCPUs (Intel Xeon)."]}